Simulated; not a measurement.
{"title": "The residual resistivity of amorphous Ru54W36N10", "composition, at.%": {"Ru": 54.3, "W": 35.7, "N": 10.0}, "series": ["The residual resistivity of amorphous Ru–W–N with Ru:W about 3:2", "The residual resistivity of amorphous Ru–W–N with about 10 at.% N"], "method": "The Kubo–Greenwood formula, summed by our own script on the levels and velocities of plane-wave PAW DFT in VASP 6.6.1, in r²SCAN, PBEsol and LDA, all on structures that PBEsol relaxed at 520 eV on 2×2×2 k-points. Each method has one self-consistent run on each cell, on 8 other inequivalent k-points, at 400 eV, with a Gaussian smearing of 0.1 eV and the PBE PAW datasets N, Ru and W. The runs have no spin, and no moments were tried. A periodic cell conducts perfectly by itself, so each one's conductivity, as a mean over directions, was summed with an added scattering rate η of 0.1 to 0.5 eV (a Lorentzian's half width), and fitted to 1/(ρ + aη) + cη. The result is the cells' mean ρ, and the extrapolation is our own. The atoms are at rest, so it leaves out phonons, as well as grain boundaries, surfaces, spin–orbit coupling and localisation beyond the cell.", "structures found by": "Three glasses of 140 atoms in a cube were quenched on the learned potential PET-MAD-XS, which has no spin, with every mass set to 40 u. Each random packing was held at 4200 K for 4 ps, cooled to 1260 K at a fixed volume, in 20 ps, and then further at zero pressure. The learned potential PET-MAD relaxed its atoms, and PBEsol then relaxed those and its volume. That is a far faster quench than any real one, and a deposited film may be less dense, differently ordered, partly crystalline or of several phases.", "our tests": "We haven't tested the size of the glass's cell, or the speed of its quench.", "lab check": "This method missed its lab check on glasses. r²SCAN (or PBEsol, for one with moments) was off by a factor of 1.5 on average, where our limit for passing is 1.35, against the measured resistivities of 14 amorphous alloys of transition metals with Si, Al or N. It was too low for 12 of them, and sevenfold too low for the richest in Si. It also put two of Ti with Si in the wrong order, among three pairs that differ only in composition. All were of two elements, only one had N, and none had Cu, Ru, Rh, Ir, B, C, O or two transition metals.", "doubts": ["Some of these results are doubtful; see the notes after them."], "results": {"r²SCAN": {"the residual resistivity, in µΩ·cm": 131, "the same from each cell alone, µΩ·cm": [132, 128, 133], "the same from η of 0.2 to 0.6 eV, µΩ·cm": 130, "states at the Fermi level, per eV and atom": 0.72}, "PBEsol": {"the residual resistivity, in µΩ·cm": 126, "the same from each cell alone, µΩ·cm": [127, 123, 128], "the same from η of 0.2 to 0.6 eV, µΩ·cm": 125, "states at the Fermi level, per eV and atom": 0.77}, "LDA": {"the residual resistivity, in µΩ·cm": 125, "the same from each cell alone, µΩ·cm": [126, 122, 127], "the same from η of 0.2 to 0.6 eV, µΩ·cm": 124, "states at the Fermi level, per eV and atom": 0.77}}, "the methods' range, as % of their mean": 5, "each element's rough share of the states at the Fermi level within the atoms' spheres, in r²SCAN, %": {"Ru": 68, "W": 31, "N": 1}, "the relaxed cells, in PBEsol": {"density, g/cm³": 14.7, "shortest and typical distance from an atom of the first element to the nearest of the second, Å": {"N–N": [2.48, 2.82], "N–W": [1.93, 2.03], "N–Ru": [1.94, 2.06], "W–W": [2.51, 2.75], "W–Ru": [2.37, 2.55], "Ru–Ru": [2.3, 2.56]}}, "the first cell": {"vectors, Å": [[12.461, 0.0, 0.0], [0.0, 12.461, 0.0], [0.0, 0.0, 12.461]], "atoms, Å": [["N", 11.21, 0.19, 3.43], ["N", 4.55, 10.16, 2.2], ["N", 0.27, 5.22, 11.98], ["N", 11.08, 10.62, 9.83], ["N", 7.7, 5.02, 1.17], ["N", 6.66, 7.19, 2.15], ["N", 12.37, 5.64, 8.2], ["N", 7.67, 6.32, 11.33], ["N", 7.67, 8.65, 4.06], ["N", 4.29, 8.3, 8.17], ["N", 6.64, 0.29, 0.24], ["N", 8.81, 0.71, 10.63], ["N", 5.33, 2.64, 11.44], ["N", 10.1, 11.53, 12.28], ["Ru", 7.45, 3.46, 7.73], ["Ru", 6.45, 1.22, 8.43], ["Ru", 0.97, 3.6, 10.78], ["Ru", 3.29, 10.77, 5.29], ["Ru", 6.73, 6.02, 7.62], ["Ru", 4.97, 4.11, 7.08], ["Ru", 9.96, 11.41, 6.77], ["Ru", 11.58, 1.53, 10.06], ["Ru", 10.71, 3.82, 10.87], ["Ru", 3.29, 12.38, 0.24], ["Ru", 11.97, 1.77, 0.05], ["Ru", 9.52, 9.18, 3.25], ["Ru", 4.81, 8.16, 1.88], ["Ru", 9.26, 12.17, 4.19], ["Ru", 1.7, 2.31, 4.53], ["Ru", 10.53, 5.44, 2.37], ["Ru", 11.44, 8.74, 10.75], ["Ru", 9.94, 2.86, 2.23], ["Ru", 3.02, 3.92, 9.03], ["Ru", 1.1, 8.3, 8.85], ["Ru", 2.48, 2.57, 0.2], ["Ru", 9.2, 2.01, 12.21], ["Ru", 1.5, 7.98, 11.38], ["Ru", 8.21, 9.85, 9.74], ["Ru", 4.58, 4.05, 1.72], ["Ru", 5.61, 1.91, 3.22], ["Ru", 1.82, 5.97, 7.5], ["Ru", 1.29, 10.41, 7.11], ["Ru", 0.59, 9.89, 0.47], ["Ru", 9.65, 7.42, 1.2], ["Ru", 8.02, 11.17, 2.18], ["Ru", 10.02, 6.39, 10.92], ["Ru", 12.06, 3.92, 3.81], ["Ru", 7.44, 11.26, 7.52], ["Ru", 10.99, 7.19, 8.33], ["Ru", 9.45, 4.98, 8.65], ["Ru", 2.58, 12.28, 8.79], ["Ru", 12.44, 1.65, 2.65], ["Ru", 1.44, 5.35, 4.92], ["Ru", 6.8, 3.51, 0.16], ["Ru", 2.48, 3.59, 6.58], ["Ru", 2.01, 7.82, 1.45], ["Ru", 1.45, 0.77, 10.99], ["Ru", 5.53, 3.51, 9.47], ["Ru", 3.06, 1.64, 2.41], ["Ru", 5.93, 6.68, 10.26], ["Ru", 6.05, 2.15, 5.92], ["Ru", 12.14, 4.0, 0.95], ["Ru", 0.95, 9.9, 4.66], ["Ru", 4.28, 8.16, 4.46], ["Ru", 9.71, 3.4, 6.61], ["Ru", 9.0, 8.95, 7.33], ["Ru", 3.96, 1.85, 7.75], ["Ru", 2.57, 10.03, 2.6], ["Ru", 0.29, 7.9, 6.32], ["Ru", 11.98, 12.07, 5.27], ["Ru", 8.37, 7.3, 9.05], ["Ru", 6.29, 11.53, 9.79], ["Ru", 1.82, 12.31, 3.76], ["Ru", 12.46, 11.86, 8.78], ["Ru", 3.2, 9.74, 0.03], ["Ru", 3.72, 10.23, 8.06], ["Ru", 1.96, 3.9, 2.54], ["Ru", 2.65, 6.01, 10.23], ["Ru", 5.76, 5.96, 3.45], ["Ru", 3.92, 0.94, 5.1], ["Ru", 4.41, 12.01, 3.01], ["Ru", 4.17, 11.2, 10.63], ["Ru", 11.91, 8.47, 2.49], ["Ru", 6.03, 9.26, 11.35], ["Ru", 12.42, 2.86, 6.23], ["Ru", 3.94, 7.0, 12.26], ["Ru", 5.59, 9.92, 6.07], ["Ru", 8.15, 2.2, 4.33], ["Ru", 0.48, 6.03, 2.59], ["Ru", 1.02, 12.44, 1.06], ["W", 10.35, 0.24, 1.45], ["W", 6.32, 8.7, 8.35], ["W", 11.23, 6.96, 4.41], ["W", 11.11, 1.18, 7.46], ["W", 8.12, 11.58, 11.9], ["W", 11.59, 5.32, 6.37], ["W", 3.31, 6.02, 2.82], ["W", 3.86, 8.47, 10.16], ["W", 6.02, 9.89, 3.57], ["W", 3.97, 3.58, 4.4], ["W", 0.03, 6.11, 10.13], ["W", 1.77, 7.78, 4.01], ["W", 10.69, 1.8, 4.66], ["W", 3.85, 1.56, 10.42], ["W", 4.04, 5.95, 5.64], ["W", 10.28, 9.82, 0.82], ["W", 2.08, 5.32, 0.34], ["W", 4.27, 6.32, 8.33], ["W", 6.92, 1.45, 10.88], ["W", 9.15, 2.29, 9.31], ["W", 1.72, 10.32, 10.36], ["W", 11.69, 3.73, 8.56], ["W", 9.68, 11.92, 9.27], ["W", 12.16, 10.96, 2.71], ["W", 6.3, 6.23, 0.41], ["W", 5.11, 1.5, 0.75], ["W", 2.86, 8.28, 6.66], ["W", 8.16, 10.2, 5.28], ["W", 11.89, 11.6, 11.44], ["W", 1.31, 2.07, 8.64], ["W", 9.1, 6.48, 6.4], ["W", 11.43, 9.62, 8.06], ["W", 5.0, 12.12, 7.11], ["W", 9.56, 4.47, 4.41], ["W", 6.57, 12.32, 4.64], ["W", 5.57, 10.99, 0.67], ["W", 7.71, 4.55, 10.35], ["W", 12.02, 7.05, 0.3], ["W", 8.42, 8.21, 11.57], ["W", 1.67, 0.51, 6.42], ["W", 6.73, 7.62, 5.62], ["W", 7.81, 1.22, 1.85], ["W", 9.38, 4.55, 0.36], ["W", 6.95, 4.68, 5.4], ["W", 7.39, 8.9, 1.34], ["W", 8.36, 6.74, 3.58], ["W", 4.29, 4.44, 11.6], ["W", 7.18, 3.97, 2.77], ["W", 10.93, 9.59, 5.23], ["W", 8.38, 1.07, 6.71]]}, "notes_on_the_results": {"doubts": ["A relaxation stopped early, with forces of up to 0.11 eV/Å and pressures of up to 0.2 GPa."]}, "run_times": ["melting and quenching, on the learned potential PET-MAD-XS, 3 runs (140 atoms): 1,282 to 1,298 s each on 4 vCPUs (AMD EPYC).", "relaxations with the learned potential PET-MAD, and not DFT, 3 runs (140 atoms): 27 to 35 s each on 4 vCPUs (AMD EPYC).", "PBEsol relaxation, in VASP, 11 runs (140 atoms): 1,678 to 4,663 s each on 32 vCPUs (AMD EPYC, Intel Xeon).", "r²SCAN single point with optical matrix elements, in VASP, 3 runs (140 atoms): 1,520 to 1,953 s each on 32 vCPUs (AMD EPYC).", "PBEsol single point with optical matrix elements, in VASP, 3 runs (140 atoms): 1,137 to 1,545 s each on 32 vCPUs (AMD EPYC, Intel Xeon).", "LDA single point with optical matrix elements, in VASP, 3 runs (140 atoms): 889 to 6,586 s each on 32 vCPUs (AMD EPYC, Intel Xeon)."]}